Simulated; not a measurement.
{"formula": "Ca2Pd3AuIn2", "space_group": "P3m1", "property": "Mössbauer parameters", "of": {"nucleus": "197Au"}, "method": {"name": "r²SCAN", "program": "dft", "known_error": "Those of linear gold(I) were 11 to 38% too small, and those of square-planar gold(III) up to 1.9 mm/s off, most of all where the measured one is near zero."}, "notes": ["Spin–orbit coupling is left out, which can move the gradients at and beside Au and In. In our tests it moved some heavy elements' by next to nothing, and Bi's in Bi₂Se₃ by over half.", "The line was fitted to shifts from −1.47 to +2.45 mm/s, so one outside that range may be further off."], "structure": {"cell": {"a": 4.62, "c": 9.059}, "sites": [["Ca", "1a", 0, 0, 0], ["Ca", "1b", "1/3", "2/3", 0.4947], ["Pd", "1a", 0, 0, 0.3274], ["Pd", "1a", 0, 0, 0.6617], ["Pd", "1b", "1/3", "2/3", 0.1679], ["Au", "1b", "1/3", "2/3", 0.8384], ["In", "1c", "2/3", "1/3", 0.2492], ["In", "1c", "2/3", "1/3", 0.7321]], "relaxed_in": "r²SCAN", "starting_structure": "a calculated one from the Open Quantum Materials Database"}, "values": {"sites": {"Au": {"isomer_shift_mm_per_s": null, "quadrupole_splitting_mm_per_s": -0.22, "Vzz_1e21_V_per_m2": -2.11, "asymmetry": 0, "Vzz_axis": "along c (along its bonds to Ca and Pd)"}}}, "ground_state": {"method": "r²SCAN", "program": "dft", "energy_above_hull_meV_per_atom": 35, "magnetic_order": "none"}, "notes_on_the_results": {"notes": ["The parameters are for atoms at rest. Velocities are for the γ ray of 77.3 keV. The splitting has the sign of eQVzz, for the ground level's tabulated quadrupole moment Q of +547 mb (Stone, IAEA, INDC(NDS)-0833, 2021).", "At Au the isomer shift comes out as +4.29 mm/s.", "At Au, a coarser mesh of k-points changes the quadrupole splitting by 0.03 mm/s.", "By Löwdin's projections in the DFT code, Au's d orbitals hold 9.67 electrons, and dxy + dx²−y² − (dxz + dyz)/2 − dz² is −0.04, with z along the axis of Vzz. These counts move charge from anions to cations, so they compare only between sites with like neighbours, and to about 0.03 electron. A positive imbalance makes Vzz more positive, but uneven p orbitals, which aren't counted, often outweigh it.", "The isomer shift is against a source in Pt, from the density at the nucleus by a straight line that is fitted to the measured shifts of 12 sites. It misses those by nearly a fifth of their range, so the shift isn't given as a value."]}, "run_times": {"this_property": ["r²SCAN single point with electric field gradients (8 atoms, 2,700 k-points): 2.4 min on 4 vCPUs (Intel Xeon).", "r²SCAN single point with electric field gradients on a coarser k-mesh as a check (8 atoms, 1,344 k-points): 78 s on 4 vCPUs (Intel Xeon).", "r²SCAN single point (8 atoms, 576 k-points): 32 s on 4 vCPUs (AMD EPYC).", "Together these used 17 vCPU-minutes."]}}